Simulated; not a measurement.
{"material": "amorphous SiO₂/largely crystalline HfO₂ with an oxide layer of 50% Rb and 50% Ta", "family": "dipole layers between amorphous silica and largely crystalline hafnia", "design": {"dopant": "Rb", "codopant": "Ta", "share": 50}, "added_cations_1e14_per_cm2": {"Rb": 3.63, "Ta": 3.63}, "method": "Learned potentials made this structure. NEP89 quenched the two films, and PET-MAD relaxed them, and then, with every mass set to 25 u, melted the middle of the stack at 5000 K, held it at 3200 K for 4.5 ps, cooled it to 1400 K in 9 ps and then to 100 K, and relaxed it. r²SCAN at 500 eV (PAW, Γ point, dipole correction) then relaxed it for up to 12 steps, towards 0.12 eV/Å. Atoms tagged 0 stayed where the potentials put them, and those tagged 2 moved as one body. The undoped stacks' and crystalline oxides' values were calculated beforehand in the DFT code, with the same PAW files. A threshold shift is the vacuum step of a blank, which is the same stack with a layer of HfO₂, less this stack's.", "check_against_measurements": "This method missed its check: for six elements, differences between mean shifts were 0.32 V off, where 0.25 was allowed and predicting no change gives 0.44. That supports a large change's direction, and not its size. The other quantities are unchecked. No measured shift was compared for Rb.", "limits": "There is no silicon channel, gate metal or fixed charge, and the layer was put at the interface by hand. The potentials have no explicit long-range electrostatics. PET-MAD's energies favour large dipoles more than r²SCAN's do, so it probably exaggerates differences between layers. The slab's free faces can set its gap. The melt's height is fixed by an assumed volume for each oxide, which the added thickness mostly repeats.", "note": "This is one small glass. Its step scatters from glass to glass by 0.6 to 1.2 V, depending on the layer, so only the mean of many is a prediction. A state's shares are as the DFT code divides it among the atoms, and another division would give other shares.", "zero_of_the_shifts": "The blank only adds HfO₂ to HfO₂, which should shift nothing, yet its vacuum step lies 0.26 ± 0.05 V from that of the stack with no layer, for an unknown cause. So the zero of these shifts is unsure by about that much, and those from the blank were mostly more negative than the measured ones.", "threshold_shift_of_all_cells_V": {"mean": -1.18, "standard_error": 0.084, "cells": 128, "mean_from_the_stack_with_no_layer": -0.916}, "r2SCAN": {"vacuum_step_hafnia_less_silica_eV": -0.323, "slab_gap_eV": 4.055, "highest_filled_state_shares": {"Si": 0.0, "O": 0.95, "Hf": 0.03, "Ta": 0.01, "Rb": 0.01}, "lowest_empty_state_shares": {"Si": 0.0, "O": 0.36, "Hf": 0.09, "Ta": 0.53, "Rb": 0.01}, "threshold_shift_V": -1.456, "largest_force_left_eV_per_angstrom": 0.1, "dopants": {"Rb": {"effective_coordination_number": 5.24, "oxygen_bond_angstrom": 2.947, "share_of_its_oxygens_on_Si": 0.37, "share_of_its_oxygens_on_Hf": 0.47}, "Ta": {"effective_coordination_number": 5.17, "oxygen_bond_angstrom": 1.943, "share_of_its_oxygens_on_Si": 0.2, "share_of_its_oxygens_on_Hf": 0.65}}, "Si_O_Si_bridges": 46, "oxygens_on_one_Si": 4, "O_O_bonds": 0}, "structure_from_the_learned_potentials": {"cell_angstrom": [10.5, 10.5, 30.0], "elements": "Si O O Si O O O O O O O O O O Si O O O O Si O Si O Si O O O Si O O Si O Si Si O O O O O Si O O Si Si Si Si Si O O O O O O Si Si O O O Si Si Si Si O O O O O O Si Si O O O O O Hf O O Hf Hf O O O Hf Hf O Hf O Hf O O Hf O O O O O O O O O O Hf Hf O Hf O Hf Hf Hf O O Hf O O O O O O O O Hf O O O O O O Hf O O Hf O Hf Hf O Hf O Hf Hf Hf O O O Ta O O Ta O O O Ta Rb O O Rb O O Ta O Rb Rb O O", "tags": "01100000110010110111111101010010011001101110101111100110110000110000011012222112121222122211122222122121112111112111221112112121122211112221212211111111111111111111", "positions_angstrom": [[5.218, 5.362, 8.226], [1.244, 6.561, 12.297], [6.25, 2.624, 10.447], [4.324, 3.213, 6.337], [1.137, 1.319, 6.153], [6.629, 0.207, 6.356], [0.399, 10.289, 8.307], [4.559, 6.758, 7.667], [3.208, 1.75, 9.948], [2.192, 0.69, 12.191], [2.836, 3.386, 5.696], [2.194, 7.564, 6.883], [0.644, 8.126, 10.291], [7.838, 1.337, 8.473], [2.04, 2.858, 9.672], [8.128, 6.607, 9.844], [4.456, 1.588, 6.466], [9.006, 9.508, 9.711], [3.859, 6.51, 11.412], [8.798, 10.273, 11.132], [2.631, 4.251, 10.371], [4.669, 9.516, 9.571], [4.289, 10.112, 11.006], [5.706, 2.877, 11.981], [0.028, 6.51, 5.735], [10.212, 0.061, 11.886], [10.154, 7.907, 7.888], [0.161, 6.825, 11.17], [5.563, 3.87, 5.461], [4.366, 4.037, 7.76], [0.7, 1.382, 12.038], [4.326, 9.26, 6.515], [7.028, 4.199, 6.163], [9.038, 5.279, 9.337], [9.307, 7.121, 12.029], [3.38, 8.829, 8.879], [7.637, 2.713, 6.371], [5.58, 8.208, 9.951], [4.526, 1.788, 12.319], [1.472, 2.885, 6.432], [2.648, 4.682, 13.051], [5.52, 5.544, 9.765], [5.329, 6.803, 10.766], [0.607, 7.782, 6.565], [1.389, 5.589, 13.6], [0.201, 0.11, 6.686], [7.919, 7.492, 11.293], [4.885, 4.263, 11.929], [5.586, 3.888, 15.583], [7.789, 9.113, 11.725], [6.526, 6.858, 11.874], [1.792, 2.91, 8.023], [9.182, 0.542, 6.374], [3.442, 4.906, 11.647], [7.715, 2.296, 9.813], [9.522, 5.233, 7.784], [8.275, 1.283, 10.953], [0.437, 2.186, 13.388], [10.381, 8.952, 9.12], [7.81, 1.194, 6.871], [5.103, 0.162, 6.908], [3.623, 8.076, 7.454], [10.402, 5.528, 10.219], [8.439, 3.771, 9.656], [5.194, 0.178, 8.515], [0.514, 9.245, 5.851], [6.644, 5.122, 7.458], [0.252, 3.848, 5.959], [9.777, 5.136, 6.197], [3.531, 0.993, 11.345], [0.8, 2.306, 10.636], [8.309, 4.967, 5.475], [0.31, 9.923, 20.859], [5.518, 8.439, 22.714], [5.519, 5.72, 22.53], [2.021, 6.974, 24.111], [2.02, 5.721, 22.53], [1.848, 7.079, 18.747], [9.004, 5.785, 20.326], [5.516, 1.719, 24.103], [7.262, 9.795, 20.865], [3.766, 0.426, 24.468], [3.736, 9.928, 20.902], [7.267, 9.557, 23.0], [0.268, 4.312, 23.017], [2.015, 3.194, 22.721], [3.806, 8.314, 18.473], [7.264, 2.866, 24.537], [9.015, 1.719, 24.106], [9.018, 3.197, 22.724], [8.677, 1.682, 14.678], [5.764, 0.255, 17.161], [5.731, 1.046, 15.319], [7.267, 8.121, 24.533], [2.011, 0.47, 22.516], [9.022, 5.725, 22.536], [9.014, 0.472, 22.517], [2.02, 8.441, 22.713], [0.246, 7.089, 20.668], [0.265, 2.866, 24.539], [5.516, 0.468, 22.516], [4.107, 9.728, 16.972], [3.768, 4.309, 23.01], [2.088, 0.503, 20.326], [0.316, 4.55, 20.669], [5.545, 5.97, 20.33], [3.769, 8.122, 24.532], [2.022, 5.899, 20.41], [7.167, 3.234, 18.886], [0.459, 3.452, 18.51], [5.696, 7.183, 18.635], [3.783, 4.53, 20.913], [5.518, 6.973, 24.112], [7.076, 9.283, 17.16], [3.789, 7.046, 20.348], [3.791, 1.933, 20.878], [7.264, 0.424, 24.472], [3.771, 5.677, 24.484], [0.214, 2.633, 16.571], [8.944, 4.228, 18.776], [7.306, 1.738, 20.177], [3.769, 9.557, 22.996], [7.266, 7.033, 20.647], [10.281, 1.873, 19.652], [7.269, 5.678, 24.49], [3.433, 7.144, 16.867], [9.019, 8.444, 22.722], [2.338, 4.43, 18.921], [9.031, 0.576, 20.412], [5.518, 3.193, 22.718], [0.276, 5.678, 24.493], [2.014, 1.719, 24.104], [0.655, 5.156, 17.194], [5.462, 0.582, 20.462], [7.303, 8.481, 19.107], [7.273, 4.514, 20.791], [0.27, 9.559, 22.998], [0.263, 0.424, 24.473], [9.021, 6.976, 24.118], [0.223, 8.422, 19.141], [7.267, 4.311, 23.015], [0.424, 8.141, 16.99], [3.766, 2.867, 24.533], [0.273, 8.122, 24.532], [1.557, 6.698, 16.75], [6.733, 2.846, 13.184], [2.03, 9.572, 18.95], [9.877, 3.069, 14.932], [8.354, 4.06, 15.403], [2.231, 2.029, 18.872], [8.972, 7.178, 18.801], [3.763, 3.158, 19.441], [9.4, 10.064, 15.987], [0.173, 4.684, 14.058], [5.064, 1.77, 18.703], [3.894, 8.752, 14.35], [5.396, 4.32, 18.94], [7.227, 2.137, 17.2], [6.834, 2.662, 15.185], [1.82, 6.553, 14.816], [3.186, 2.573, 15.034], [6.832, 6.266, 16.182], [9.084, 9.742, 18.939], [5.488, 9.671, 19.09]]}, "structure_after_r2SCAN": {"cell_angstrom": [10.5, 10.5, 30.0], "elements": "Si O O Si O O O O O O O O O O Si O O O O Si O Si O Si O O O Si O O Si O Si Si O O O O O Si O O Si Si Si Si Si O O O O O O Si Si O O O Si Si Si Si O O O O O O Si Si O O O O O Hf O O Hf Hf O O O Hf Hf O Hf O Hf O O Hf O O O O O O O O O O Hf Hf O Hf O Hf Hf Hf O O Hf O O O O O O O O Hf O O O O O O Hf O O Hf O Hf Hf O Hf O Hf Hf Hf O O O Ta O O Ta O O O Ta Rb O O Rb O O Ta O Rb Rb O O", "tags": "01100000110010110111111101010010011001101110101111100110110000110000011012222112121222122211122222122121112111112111221112112121122211112221212211111111111111111111", "positions_angstrom": [[5.218, 5.362, 8.226], [1.328, 6.523, 12.181], [6.217, 2.615, 10.336], [4.324, 3.213, 6.337], [1.137, 1.319, 6.153], [6.629, 0.207, 6.356], [0.399, 10.289, 8.307], [4.559, 6.758, 7.667], [3.254, 1.754, 9.907], [2.236, 0.634, 12.101], [2.836, 3.386, 5.696], [2.194, 7.564, 6.883], [0.662, 8.137, 10.273], [7.838, 1.337, 8.473], [2.087, 2.866, 9.643], [8.153, 6.618, 9.84], [4.456, 1.588, 6.466], [9.006, 9.506, 9.708], [3.898, 6.511, 11.38], [8.813, 10.293, 11.126], [2.703, 4.278, 10.249], [4.688, 9.505, 9.558], [4.353, 10.119, 10.992], [5.735, 2.896, 11.884], [0.028, 6.51, 5.735], [10.242, 0.101, 11.845], [10.154, 7.907, 7.888], [0.194, 6.817, 11.128], [5.563, 3.87, 5.461], [4.366, 4.037, 7.76], [0.772, 1.388, 11.986], [4.326, 9.26, 6.515], [7.028, 4.199, 6.163], [9.042, 5.276, 9.336], [9.357, 7.124, 12.016], [3.38, 8.829, 8.879], [7.637, 2.713, 6.371], [5.61, 8.207, 9.927], [4.553, 1.825, 12.272], [1.472, 2.885, 6.432], [2.652, 4.538, 12.897], [5.568, 5.557, 9.748], [5.372, 6.807, 10.754], [0.607, 7.782, 6.565], [1.471, 5.52, 13.457], [0.201, 0.11, 6.686], [7.965, 7.5, 11.289], [4.943, 4.293, 11.857], [5.59, 3.669, 15.383], [7.834, 9.116, 11.737], [6.564, 6.875, 11.867], [1.792, 2.91, 8.023], [9.182, 0.542, 6.374], [3.488, 4.895, 11.557], [7.713, 2.301, 9.794], [9.522, 5.233, 7.784], [8.257, 1.284, 10.936], [0.624, 2.214, 13.33], [10.381, 8.952, 9.12], [7.81, 1.194, 6.871], [5.103, 0.162, 6.908], [3.623, 8.076, 7.454], [10.416, 5.521, 10.188], [8.443, 3.772, 9.652], [5.194, 0.178, 8.515], [0.514, 9.245, 5.851], [6.644, 5.122, 7.458], [0.252, 3.848, 5.959], [9.777, 5.136, 6.197], [3.582, 0.999, 11.302], [0.851, 2.319, 10.597], [8.309, 4.967, 5.475], [0.662, 9.764, 20.49], [5.892, 8.314, 22.332], [5.894, 5.595, 22.147], [2.396, 6.85, 23.729], [2.395, 5.596, 22.147], [2.236, 7.044, 18.446], [9.373, 5.693, 19.961], [5.89, 1.594, 23.721], [7.636, 9.677, 20.48], [4.141, 0.301, 24.085], [4.087, 9.821, 20.498], [7.642, 9.432, 22.618], [0.643, 4.187, 22.635], [2.39, 3.069, 22.339], [4.17, 8.226, 18.151], [7.639, 2.742, 24.155], [9.389, 1.594, 23.723], [9.392, 3.073, 22.342], [8.837, 1.69, 14.413], [6.11, 0.108, 16.813], [6.0, 0.897, 14.968], [7.642, 7.996, 24.151], [2.386, 0.346, 22.134], [9.396, 5.6, 22.153], [9.389, 0.347, 22.134], [2.394, 8.316, 22.331], [0.611, 6.952, 20.308], [0.64, 2.741, 24.156], [5.891, 0.343, 22.133], [4.437, 9.599, 16.622], [4.142, 4.184, 22.628], [2.4, 0.444, 19.937], [0.72, 4.416, 20.27], [5.921, 5.851, 19.962], [4.144, 7.998, 24.15], [2.418, 5.812, 20.063], [7.547, 3.152, 18.539], [0.853, 3.367, 18.291], [6.054, 7.073, 18.277], [4.18, 4.419, 20.541], [5.893, 6.848, 23.73], [7.424, 9.14, 16.77], [4.173, 6.94, 20.012], [4.126, 1.835, 20.512], [7.639, 0.3, 24.09], [4.146, 5.553, 24.102], [0.368, 2.535, 16.387], [9.32, 4.089, 18.477], [7.688, 1.624, 19.776], [4.143, 9.433, 22.614], [7.641, 6.914, 20.271], [10.802, 1.715, 19.461], [7.643, 5.553, 24.108], [3.793, 7.011, 16.553], [9.393, 8.319, 22.34], [2.752, 4.375, 18.56], [9.396, 0.461, 20.05], [5.893, 3.068, 22.336], [0.65, 5.554, 24.111], [2.389, 1.594, 23.722], [0.988, 5.042, 16.928], [5.805, 0.464, 20.091], [7.681, 8.362, 18.718], [7.623, 4.395, 20.417], [0.644, 9.434, 22.616], [0.638, 0.3, 24.091], [9.395, 6.851, 23.736], [0.577, 8.344, 18.811], [7.642, 4.187, 22.633], [0.791, 8.058, 16.671], [4.14, 2.742, 24.151], [0.647, 7.997, 24.149], [1.902, 6.589, 16.51], [6.874, 2.89, 12.972], [2.37, 9.53, 18.57], [9.983, 3.08, 14.822], [8.414, 4.02, 15.304], [2.608, 1.966, 18.449], [9.356, 7.086, 18.454], [4.145, 3.058, 19.07], [9.724, 9.934, 15.543], [0.184, 4.733, 13.924], [5.372, 1.617, 18.343], [3.935, 8.731, 14.054], [5.775, 4.204, 18.561], [7.472, 1.975, 16.884], [6.963, 2.583, 14.961], [2.086, 6.481, 14.579], [3.249, 2.261, 15.028], [6.568, 6.221, 15.669], [9.447, 9.67, 18.541], [5.871, 9.553, 18.718]]}, "run_times": ["melt and quench of 2 cells with the learned potential PET-MAD, 64 runs (164 atoms): 2,657 to 6,683 s each on 4 vCPUs (AMD EPYC, Intel Xeon).", "r²SCAN relaxation, 128 runs (164 atoms): 102 to 1,099 s each on 16 vCPUs (AMD EPYC, Intel Xeon).", "HSE06 single point, 4 runs (164 atoms): 450 to 1,037 s each on 16 vCPUs (AMD EPYC, Intel Xeon)."]}